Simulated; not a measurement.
{"formula": "Ga2TeS2", "space_group": "Cc", "property": "Bader charges", "method": {"name": "r²SCAN+rVV10, with Bader's analysis of the density", "program": "our DFT code", "known_error": "In our tests on over 100 crystals, our DFT code's and VASP's mean charges of an element differed by 0.01 e in the median, and by about 0.3 e at most, in perchlorates, where our DFT code's match a calculation with all the electrons."}, "notes": ["Sites are numbered by element in the order of the structure's list, and are given only where an element's atoms differ by 0.05 e or more.", "A Bader charge is not an oxidation state: in a salt it's usually smaller, and in an alloy it also counts how the atoms share the space.", "Our own script averages the atoms' charges, and gives any maximum of the density on a bond between two like atoms of a non-metal or metalloid to those atoms.", "The values leave out spin–orbit coupling.", "The remaining notes are on the crystal's structure and ground state.", "The gap in r²SCAN+rVV10 is typically 20 to 30% too narrow, by our tests.", "With spin–orbit coupling a gap in r²SCAN+rVV10 is usually too narrow, so it needn't be nearer the real one than the gap without."], "caution": "The crystal's structure or ground state is in some doubt; see the notes after the results.", "values": {"mean_charges_e": {"Ga": 1.08, "Te": -0.39, "S": -0.89}, "charges_of_unlike_sites_e": {"Ga1": 1.01, "Ga2": 1.15}, "mean_basin_volumes_Å3": {"Ga": 14.4, "Te": 36.2, "S": 29.6}}, "structure": {"cell": {"a": 11.956, "b": 6.483, "c": 7.385, "beta": 119.77}, "sites": [["Ga", "4a", 0, 0.0707, 0], ["Ga", "4a", 0.1481, 0.4065, 0.4809], ["Te", "4a", 0.3529, 0.3598, 0.0979], ["S", "4a", 0.0313, 0.4126, 0.1149], ["S", "4a", 0.1877, 0.0886, 0.6061]], "relaxed_in": "r²SCAN+rVV10", "starting_structure": "a calculated one from the Open Quantum Materials Database"}, "ground_state": {"method": "r²SCAN+rVV10", "program": "our DFT code", "energy_above_hull_meV_per_atom": 58, "magnetic_order": "none"}, "notes_on_the_results": {"notes": ["The remaining notes are on the crystal's structure and ground state.", "The crystal lies 58 meV per atom above another structure of this formula, one from the Materials Project in space group I4_1md."]}, "run_times": {"this_property": ["Our DFT code, r²SCAN+rVV10 single point with Bader charges (10 atoms, 180 k-points): 17 s on 16 vCPUs (AMD EPYC)."]}}